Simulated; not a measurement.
{"step": "H in the O vacancy → the vacancy + H on a nearby anion, in a cell of charge +1", "site": "a vacancy of O", "place": "1.2 Å into the amorphous InGaZnO₄ from interface 1, amorphous InGaZnO₄ under amorphous SiO₂", "stack": "amorphous SiO₂ on amorphous InGaZnO₄ (model 2)", "series": ["the reactions of one O vacancy (at O76, a vacancy of O) in a stack of amorphous SiO₂ on amorphous InGaZnO₄ (model 2), by the reagent", "the step H in the O vacancy → the vacancy + H on a nearby anion, in a cell of charge +1, at the O vacancy of amorphous InGaZnO₄ in a stack of amorphous SiO₂ on amorphous InGaZnO₄ (model 2), by its depth at interface 1, amorphous InGaZnO₄ under amorphous SiO₂"], "model": "The clean cell has 245 atoms and is 11.0 × 11.0 Å in the plane. It repeats 14 Å of amorphous InGaZnO₄ and 13 Å of amorphous SiO₂, with no vacuum. The periodic stack has 14 Å of amorphous InGaZnO₄ and 13 Å of amorphous SiO₂, with two abrupt interfaces and no hydrogen. Both glasses were melted and quenched together, with walls to keep their cations from mixing, on the learned potential NEP89, and then annealed on the learned potential PET-MAD, while a restraint kept the layers from polarising along the normal. This one was chosen from 8 that r²SCAN relaxed, by their energies, gaps, built-in fields and odd coordinations. r²SCAN aged it by keeping whichever of 280 local disturbances lowered it, and relaxed its atoms and its period at a fixed area. It is one model of many possible local structures.", "method": "Plane-wave PAW DFT in our DFT code, with waves that fade out about a cutoff of 510 eV and end at 561, the one k-point (¼, ¼, ¼) and 0.01 eV of Gaussian smearing. A model of springs sketched routes for this step, with its possible partners and the sides from which they meet. A learned potential followed those, and proposed 4 routes. The meta-GGA r²SCAN took a single point at each one's top, and relaxed the ends of the lowest 3, with all atoms free in a fixed lattice. It ran a climbing-image nudged elastic band of five inner images on 1 of them. The screened hybrid HSE06 then relaxed that route's ends and band again. The values in the double range-separated hybrid HISS are single points on HSE06's structures. A charge's periodic images are removed by this study's own solution of Komsa and Pasquarello's model for layered dielectrics. A band edge is the bulk's in the same functional, lined up by the potential in its layer. Every functional's start, top and end were solved with a search for lower electronic states. This is one step at one site of one model, and another mechanism can be lower. The energies have no vibrations, tunnelling or temperature.", "known_errors": "Against 10 measured activation energies of H₂'s reaction with dangling bonds and of the H's loss, with zero-point terms, HSE06 was 0.35 eV off on average (16% of their size). That missed our marks, but beat predicting no change between like cases. The others' mean misses were: HISS 0.36 eV (17%), r²SCAN 0.39 eV (18%). At the Si and Ge of a channel, its barriers counted from H₂ in the gas were on average 0.33 eV too low (21%), and its energies to free an H atom 0.48 eV too high (18%). Some of the measured barriers count from H₂ dissolved in the oxide, which could move that first error by 0.1 eV (6%) either way. Those are all in Si, SiGe, SiC or SiO₂, and no other material's, passivant's or step's energy was checked. In 162 cases drawn at random, a wider search from another seed found a top over 0.1 eV lower in r²SCAN for 11, by up to 1.05 eV (65% of its barrier). In 124 cases, VASP's r²SCAN barrier on the same structures differed by 0.01 eV on average (0.9%).", "notes": ["In r²SCAN another route's end, with the products placed otherwise, lies 0.53 eV under this one's, so the barrier from there is that much higher.", "The two paths differ in whether In24–O212 changes, so some of the functionals' spread may come from that."], "conventions": "The reaction energy is the end's less the start's. Each is this route's own local minimum, with the reactants or the products side by side, and their lowest form can lie well under it. Atoms keep their numbers in the clean stack, but for added ones and the site's own H, which follow those, and z runs across the layers. Each near atom is given in one periodic image, so a bond may cross the cell's edge. An IAO charge is an atom's charge in our DFT code's intrinsic atomic orbitals. This thin cell's gap is wider than the bulk's, so it can hold a carrier on atoms that it would leave in a thick layer.", "bonds_in_HSE06": {"broken": ["Zn56–O86", "Zn56–H246", "Zn58–H246"], "formed": ["Zn56–Zn58", "O77–H246"]}, "barrier_eV": {"HSE06": 1.33, "HISS": 1.5, "r²SCAN": 1.35}, "reverse_barrier_eV": {"HSE06": 0.71, "HISS": 0.77, "r²SCAN": 0.6}, "reaction_energy_eV": {"HSE06": 0.62, "HISS": 0.73, "r²SCAN": 0.75}, "agreement_of_the_functionals": {"spread_of_the_barrier": "0.17 eV, or 13% of HSE06's barrier", "all_give_the_reaction_energy_one_sign": true}, "paths": {"HSE06": {"distance_along_it_angstrom": [0.0, 0.57, 1.21, 1.82, 2.45, 3.01, 3.63], "uncorrected_energy_eV": [0.0, 0.05, 0.5, 1.33, 0.77, 0.65, 0.61], "lengths_angstrom": {"In24–H246": [2.59, 2.54, 2.47, 2.39, 2.51, 2.64, 2.77], "Zn56–Zn58": [3.21, 3.2, 3.01, 2.79, 2.64, 2.55, 2.54], "Zn56–O86": [2.09, 2.06, 2.13, 2.28, 2.54, 2.93, 3.2], "Zn56–H246": [1.77, 1.76, 1.72, 1.85, 2.13, 2.23, 2.3], "Zn58–H246": [1.69, 1.67, 1.7, 1.98, 2.4, 2.63, 2.86], "O77–H246": [2.58, 2.49, 2.04, 1.34, 0.99, 0.97, 0.97]}}, "r²SCAN": {"distance_along_it_angstrom": [0.0, 0.75, 1.54, 2.31, 2.86, 3.47, 4.14], "uncorrected_energy_eV": [0.0, 0.02, 0.38, 1.34, 0.91, 0.78, 0.74], "lengths_angstrom": {"In24–O212": [2.5, 2.97, 3.15, 3.19, 3.27, 3.29, 3.2], "In24–H246": [2.62, 2.58, 2.48, 2.4, 2.5, 2.63, 2.78], "Zn56–Zn58": [3.19, 3.19, 3.06, 2.76, 2.62, 2.51, 2.49], "Zn56–O86": [2.1, 2.07, 2.08, 2.25, 2.45, 2.89, 3.21], "Zn56–H246": [1.78, 1.77, 1.72, 1.84, 2.08, 2.19, 2.29], "Zn58–H246": [1.66, 1.68, 1.67, 1.96, 2.34, 2.6, 2.88], "O77–H246": [2.55, 2.59, 2.17, 1.34, 1.0, 0.98, 0.97]}}}, "hydrogen's_vibrations_in_r²SCAN": {"moving_atoms_with_all_others_held": ["H246"], "harmonic_modes_per_cm": {"start": [713, 823, 1484], "top": ["1243i", 965, 1099], "end": [579, 935, 3468]}, "zero_point_energy_to_add_eV": {"barrier": {"H": -0.059, "D": -0.042}, "reverse_barrier": {"H": -0.181, "D": -0.128}, "reaction_energy": {"H": 0.122, "D": 0.086}}}, "rates": {"about": "Estimates as (kT/h) exp(−barrier/kT), with any zero-point term above, and with no entropy or tunnelling. They are for atoms that already lie as at that end, so the supply of a reactant isn't in them. A barrier under 0.15 eV has none, nor has a path with no top between its ends, or an end that is held or that lies over a dip. The isotope ratio is from the harmonic partition functions of the modes above. An error of 0.1 eV is a factor of 18 at 125 °C, and of 6 at 400 °C.", "forward at 125 °C": {"log10_per_second": {"HSE06": -3.2, "HISS": -5.3, "r²SCAN": -3.4}, "spread_in_decades": 2.1, "rate_over_that_with_D_for_every_moving_H": 1.8}, "forward at 400 °C": {"log10_per_second": {"HSE06": 3.6, "HISS": 2.4, "r²SCAN": 3.5}, "spread_in_decades": 1.2, "rate_over_that_with_D_for_every_moving_H": 1.6}, "reverse at 125 °C": {"log10_per_second": {"HSE06": 6.2, "HISS": 5.5, "r²SCAN": 7.6}, "spread_in_decades": 2.1, "rate_over_that_with_D_for_every_moving_H": 5.1}, "reverse at 400 °C": {"log10_per_second": {"HSE06": 9.2, "HISS": 8.7, "r²SCAN": 10.0}, "spread_in_decades": 1.3, "rate_over_that_with_D_for_every_moving_H": 2.7}}, "electrons_in_HSE06": {"gap of amorphous InGaZnO₄, eV": 2.62, "start": {"iao_charges": {"H246": -0.52, "Zn58": 1.49, "Zn56": 1.5, "In24": 1.22, "O77": -0.83}}, "top": {"iao_charges": {"H246": -0.1, "Zn58": 1.29, "Zn56": 1.32, "In24": 1.19, "O77": -0.8}, "localised orbitals over the valence edge of amorphous InGaZnO₄": [{"eV": 0.39, "spin": "both", "filling": 1.0, "largest_shares": {"H246": 0.21, "O77": 0.2, "Zn58": 0.14, "Zn56": 0.12}}]}, "end": {"iao_charges": {"H246": 0.34, "Zn58": 1.23, "Zn56": 1.07, "In24": 0.97, "O77": -0.71}, "localised orbitals over the valence edge of amorphous InGaZnO₄": [{"eV": 0.41, "spin": "both", "filling": 1.0, "largest_shares": {"Zn56": 0.24, "Zn58": 0.2, "In24": 0.07, "H246": 0.06}}, {"eV": 3.84, "spin": "both", "filling": 0.0, "largest_shares": {"In24": 0.15, "Zn56": 0.05, "Zn58": 0.03, "O99": 0.03}}]}}, "ends_in_HSE06": {"start": [{"atom": "H246", "bonds_angstrom": {"Zn58": 1.693, "Zn56": 1.769}, "bond_angles_degrees": [135.7]}, {"atom": "Zn58", "bonds_angstrom": {"H246": 1.693, "O183": 1.947, "O180": 2.072, "O113": 2.212, "O99": 2.254}}, {"atom": "Zn56", "bonds_angstrom": {"H246": 1.769, "O131": 1.965, "O233": 2.074, "O86": 2.085}, "bond_angles_degrees": [85.7, 91.5, 104.2, 117.9, 123.2, 133.1]}, {"atom": "In24", "bonds_angstrom": {"O181": 2.076, "O99": 2.162, "O79": 2.176, "O77": 2.182, "O122": 2.217}}, {"atom": "O77", "bonds_angstrom": {"Ga11": 1.904, "Ga12": 1.959, "In24": 2.182}, "bond_angles_degrees": [98.8, 117.0, 121.3]}], "end": [{"atom": "H246", "bonds_angstrom": {"O77": 0.968}}, {"atom": "Zn58", "bonds_angstrom": {"O183": 1.982, "O180": 2.135, "O99": 2.253, "Zn56": 2.536}, "bond_angles_degrees": [79.0, 101.3, 106.8, 107.1, 120.2, 138.9]}, {"atom": "Zn56", "bonds_angstrom": {"O233": 1.965, "O131": 2.03, "Zn58": 2.536}, "bond_angles_degrees": [102.9, 109.9, 129.1]}, {"atom": "In24", "bonds_angstrom": {"O181": 2.114, "O79": 2.139, "O99": 2.157, "O122": 2.187, "O77": 2.444}}, {"atom": "O77", "bonds_angstrom": {"H246": 0.968, "Ga11": 1.954, "Ga12": 2.137, "In24": 2.444}, "bond_angles_degrees": [93.2, 99.3, 105.2, 105.5, 121.7, 127.9]}]}, "near_atoms_in_HSE06_angstrom": {"start": {"H246": [0.04, -0.35, 1.26], "O77": [-0.6, 0.49, -1.08], "Zn56": [-0.37, -1.78, 0.3], "Zn58": [1.46, 0.52, 1.59], "In24": [-1.37, 1.7, 0.56], "Ga11": [0.62, 1.33, -2.28], "Ga12": [-2.29, -0.26, -1.72], "O86": [-1.52, -2.04, -1.42], "O131": [1.07, -2.67, -0.69], "O99": [0.28, 2.43, 1.77], "O113": [2.99, -0.79, 0.67], "O122": [-3.13, 0.79, -0.42], "O212": [0.26, 3.0, -1.33], "O119": [1.02, -0.35, -3.34], "O191": [2.52, 1.34, -2.01], "Zn59": [-0.06, -1.96, -3.01], "O233": [-0.61, -2.93, 2.01], "O79": [-2.66, 1.06, 2.19], "O186": [-2.86, -1.7, 1.91], "O180": [2.18, 0.03, 3.47], "O181": [-2.39, 3.41, -0.04], "O80": [-2.61, 0.9, -3.21], "Si157": [-1.8, -2.35, 2.98], "O204": [-1.13, -1.41, 4.14], "O110": [-0.09, 1.9, -4.04]}, "top, those over 0.1 Å from the start": {"H246": [0.0, 0.0, 0.0], "O77": [-0.56, 0.62, -1.05], "Zn56": [-0.23, -1.77, 0.47], "Zn58": [1.34, 0.33, 1.41], "In24": [-1.48, 1.74, 0.7], "Ga11": [0.66, 1.4, -2.34], "O99": [0.21, 2.49, 1.72], "O212": [0.37, 3.11, -1.51], "O79": [-2.76, 1.07, 2.26], "O180": [2.09, -0.02, 3.41]}, "end, those over 0.1 Å from the start": {"H246": [0.01, -0.2, -0.86], "O77": [-0.51, 0.52, -1.26], "Zn56": [0.05, -1.55, 1.0], "Zn58": [1.36, 0.55, 1.56], "In24": [-1.37, 1.56, 0.78], "Ga11": [0.72, 1.45, -2.45], "Ga12": [-2.4, -0.36, -1.75], "O86": [-1.56, -2.04, -1.71], "O131": [1.0, -2.6, -0.45], "O99": [0.29, 2.52, 1.76], "O113": [3.09, -0.81, 0.71], "O122": [-3.02, 0.69, -0.36], "O212": [0.38, 3.07, -1.47], "Zn59": [-0.15, -1.89, -3.16], "O233": [-0.59, -2.97, 2.21], "O79": [-2.76, 1.02, 2.31], "O186": [-2.9, -1.76, 2.0], "O181": [-2.3, 3.3, 0.0], "Si157": [-1.85, -2.38, 3.09]}}, "run_times": ["r²SCAN relaxation in our DFT code (245 atoms): 64 s on 16 vCPUs (AMD EPYC).", "r²SCAN single point with a search for lower states in our DFT code, 4 runs (245 atoms): 116 to 162 s each on 16 vCPUs (AMD EPYC).", "sketches of the reaction's routes from a model of springs: 3 s on 2 vCPUs (Intel Xeon).", "searches for saddles and their ends with a learned potential, and not DFT (245 atoms): 42 s on one shared H100.", "r²SCAN single point in our DFT code, 4 runs (245 atoms): 37 to 46 s each on 16 vCPUs (AMD EPYC).", "r²SCAN relaxation of a reaction's end in our DFT code, 6 runs (245 atoms): 91 to 195 s each on 16 vCPUs (AMD EPYC).", "r²SCAN elastic band in our DFT code (245 atoms): 601 s on 16 vCPUs (AMD EPYC).", "HSE06 relaxation in our DFT code (245 atoms): 499 s on 16 vCPUs (AMD EPYC).", "HSE06 single point with a search for lower states in our DFT code, 4 runs (245 atoms): 36 to 40 s each on one H200.", "HSE06 relaxation of a reaction's end in our DFT code (245 atoms): 633 s on 16 vCPUs (AMD EPYC).", "HSE06 relaxation of a reaction's end in our DFT code (245 atoms): 21 s on one H200.", "HSE06 elastic band in our DFT code (245 atoms): 90 s on one H100.", "HISS single point with a search for lower states in our DFT code, 2 runs (245 atoms): 50 to 61 s each on one H200.", "HISS single point with a search for lower states in our DFT code, 2 runs (245 atoms): 54 to 70 s each on one H100.", "r²SCAN displacements of hydrogen in our DFT code, 3 runs (245 atoms): 119 to 149 s each on 16 vCPUs (AMD EPYC)."]}